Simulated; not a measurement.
{"formula": "K2PuTa2O7", "space_group": "I4/mmm", "property": "magnetic ordering temperature, exchange couplings and magnons", "method": {"name": "r²SCAN linear response, with a classical Monte Carlo", "program": "The DFT code and UppASD 6.0.2", "known_error": "Our tests had too few crystals with such spins to give its error, but a weak ferromagnet's temperature can be over ten times too high."}, "notes": ["These values belong to the calculated collinear order, which may well not be the real one, and another order would have others.", "The spins are turned slightly, with all the electrons free to relax, and the energy is mapped on E = −Σ J e·e over pairs of unit vectors, so a positive J favours parallel spins.", "The response is on a k-mesh of 315 points, with 252 empty bands and a smearing of 0.1 eV.", "The response leaves out the U with which the crystal was relaxed.", "The Curie–Weiss temperature is much rougher than an ordering temperature, and can have the wrong sign where couplings compete.", "The remaining notes are on the crystal's structure and ground state.", "r²SCAN+U can choose the wrong magnetic order, or give one to a crystal that really has none."], "caution": "Some of these results are doubtful; see the notes after them.", "values": {"neel_temperature_K": null}, "structure": {"cell": {"a": 3.99, "c": 21.678}, "sites": [["K", "4e", 0, 0, 0.1927], ["Pu", "2a", 0, 0, 0], ["Ta", "4e", 0, 0, 0.4035], ["O", "2b", 0, 0, 0.5], ["O", "4e", 0, 0, 0.3181], ["O", "8g", 0, 0.5, 0.0844]], "relaxed_in": "r²SCAN+U (U = 1 eV on Pu)", "starting_structure": "a calculated one from the Alexandria database"}, "ground_state": {"method": "r²SCAN+U", "program": "dft", "energy_above_hull_meV_per_atom": 34, "magnetic_order": "antiferromagnetic"}, "notes_on_the_results": {"notes": ["Because of the f moments of Pu, none of the figures below is given as a value.", "An oxide or a halide without a gap is often a false metal, whose couplings can be far from the real crystal's.", "In this calculation it is a metal. Its spins are Pu 5.45 μB, with what they induce around them. Spin–orbit coupling is left out, and the functional describes the f moments of Pu badly, so what follows may be far from the truth.", "The chief couplings in meV, each with the first atom's number of such neighbours and how their spins lie: Pu–Pu +1.29 (2 at 3.99 Å, opposed), −0.21 (2 at 3.99 Å, opposed), +4.04 (4 at 5.64 Å, parallel), −0.58 (4 at 7.98 Å, parallel), −0.36 (8 at 8.92 Å, opposed).", "All of one atom's couplings add up to: Pu +14.2 meV. In such a sum each counts as positive where it favours this order. The model fades them out between 7 and 14 Å, and each sum is of the faded ones, though the chief couplings are given whole. Pairs that the crystal's symmetry relates have different couplings in this order, which no Heisenberg model on a rigid lattice would give. The couplings are therefore averaged for all but the magnons, and then add up to: Pu +14.2 meV. In the model, parallel spins lie 0.08 meV per spin above this order, with the structure held.", "In the model this order is stable against every small turn, so no spiral, canting or other order lies lower.", "In a classical Monte Carlo (UppASD) it orders at 24 K, against 55 K in mean field. In one direction its order has next to no stiffness, since its layers or chains are hardly coupled or since couplings cancel, and a lone layer or chain of such spins never quite orders. So the Monte Carlo's figure is only an estimate: the temperature at which the order spreads across the finite sample that was simulated, or across one of its layers. Whether and where the real crystal orders would depend on its anisotropy and on quantum fluctuations, which are left out. In at least one direction its spins are joined only by pairs over 10.5 Å apart, whose couplings the model mostly or wholly fades out, so the metal's own may be stronger. The Curie–Weiss temperature is +54 K.", "Magnons, by UppASD's linear spin-wave theory without anisotropy: their band is 12 meV wide, and a softer mode lies below the long waves, so no speed is given for them. The higher magnons would be broadened by the electrons' spin flips.", "The remaining notes are on the crystal's structure and ground state.", "The ground state's moments on plutonium are the spins alone, without the orbital moments that spin–orbit coupling brings. The real moments on plutonium, and their order, may be quite different, or they may vanish.", "The crystal comes out as a metal with its U, which suits insulators: a U favours moments, and an order of charges or orbitals that would open a gap can be missed."]}, "run_times": {"this_property": ["r²SCAN single point (24 atoms, 48 k-points, spin-polarised, light settings): 50 s on 16 vCPUs (Intel Xeon).", "r²SCAN single point with exchange couplings (24 atoms, 315 k-points, spin-polarised): 49 min on 32 vCPUs (Intel Xeon).", "UppASD, classical Heisenberg Monte Carlo temperature scan with the model's ground state and spin waves (2 spins and 68 couplings per cell, supercells of some thousands of spins): 31 s on 16 vCPUs (AMD EPYC).", "Together these used 27 vCPU-hours."]}}